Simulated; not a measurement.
{"title": "A matched pair for the selective deposition of Ru: Ru(EtCp)₂, with SiMe₃(NMe₂) as the inhibitor, on Ru(0001) and on SiOCH", "precursor": "Ru(EtCp)₂ [bis(ethylcyclopentadienyl)ruthenium]", "inhibitor": "SiMe₃(NMe₂) [(dimethylamino)trimethylsilane]", "co-reactant": "H₂ [hydrogen]", "series": ["Selective deposition: Ru(EtCp)₂ [bis(ethylcyclopentadienyl)ruthenium], after SiMe₃(NMe₂) [(dimethylamino)trimethylsilane], on two surfaces. The first is each member in turn, and the second is methylated amorphous SiO₂ (a model of SiOCH), with 2.8 Si–CH₃ and 1.4 OH per nm²", "Selective deposition: each precursor, after SiMe₃(NMe₂) [(dimethylamino)trimethylsilane], on two surfaces. The first is bare Ru(0001), and the second is methylated amorphous SiO₂ (a model of SiOCH), with 2.8 Si–CH₃ and 1.4 OH per nm²", "Selective deposition: Ru(EtCp)₂ [bis(ethylcyclopentadienyl)ruthenium], after each inhibitor, on two surfaces. The first is bare Ru(0001), and the second is methylated amorphous SiO₂ (a model of SiOCH), with 2.8 Si–CH₃ and 1.4 OH per nm²", "Selective deposition: Ru(EtCp)₂ [bis(ethylcyclopentadienyl)ruthenium], after SiMe₃(NMe₂) [(dimethylamino)trimethylsilane], on two surfaces. The first is bare Ru(0001), and the second is each member in turn"], "method": "Plane-wave PAW DFT, on periodic slabs. Learned potentials quenched any glass and proposed the poses and paths, and r²SCAN+rVV10 refined the lowest, so it gives the structures, bond lengths and charges. The other functionals' energies are single points on those structures, with hybrids only where the slab has a gap. A lower pose or path may exist, and only a few sorts of first reaction were searched. On a layer those were up to three sorts at what is left of the surface, and one attack on the inhibitor.", "known_errors": "Such calculations failed our test of whether they predict a measured selectivity. A kinetic rule, which we fixed beforehand, turned their energies into a call of growth on one surface, on the other, or with no selectivity. It was right for 22 of 50 published cases (44%), where always saying “no selectivity” is right for 25. Of the 25 selective cases it got 6 and had 3 backwards, and it called 9 of the other 25 selective. Where all the functionals agreed it was right for 19 of 38. On 24 further cases it got 11, as does that same guess. This tests the slabs, the energies and that rule together, and says nothing of any one energy's accuracy. The simpler comparisons of rates that are given here weren't tested themselves, and neither they nor the methods' agreement should be read as a forecast of whether or where a film grows. Each surface is one small, ideal patch, which is taken to stay as it is. A rate is that of the most reactive site that was found, however scarce, so a face with few such sites can seem as reactive as one with many. Steps, grain boundaries, dirt, later reactions, the precursor's decomposition in the gas and the growth of nuclei are left out, so a ratio of first steps' rates isn't a film's selectivity. This method's transition states missed our check against measurements: r²SCAN+rVV10 put 18 of 19, mostly of small molecules on silicon and metals, lower against the gas than experiments do, and was off by 0.38 eV on average (76% of their mean size, or 3.7 decades in a rate at 250 °C), and rev-vdW-DF2 by 0.30 eV (59%). A second check judged r²SCAN+rVV10's mean errors by pass marks that we fixed beforehand. Its measurements are mostly of small molecules, and its desorptions mostly of weakly bound ones, near 200 K. The 55 free-energy barriers to desorption from metals were 22% off, mostly too high, which passes, but is no better than guessing one value for all (rev-vdW-DF2 was 30% off, mostly too low, and misses). Without Au and Ag r²SCAN+rVV10's error is 32%, which would miss. The 31 on bare oxides and graphite were 18% off, which passes (rev-vdW-DF2 was 29% off, and misses). The 20 prefactors of desorption were 1.5 decades off, mostly too high, which only just passes, but is no better than guessing one value for all. The 16 free-energy barriers to a first reaction on metals were 26% off, mostly too low, which misses (rev-vdW-DF2 was 26% off, mostly too low, and misses). The 14 free-energy barriers to a layer's decomposition on metals were 51% off, mostly too high, which misses, and is no better than guessing one value for all (rev-vdW-DF2 was 50% off, and misses). The worst was four times too high, in a perfect layer that left its fragments no free site, and 3 more layers gave no value. The 10 chances that a precursor reacts at a collision were 4.2 decades off, too high in 8, which misses, and is no better than guessing one value for all (rev-vdW-DF2 was 4.0 decades off, too high in 8, and misses). About half of those references are our estimates from the dose that saturates a face, whereas the calculation is for its best site. The 12 chances that H₂ or CH₄ reacts at a collision with a metal were 1.6 decades off, too high in 12, which passes (rev-vdW-DF2 was 1.0 decades off, too high in 10, and passes). The 43 full layers' densities were 27% off, which misses. On metals the outcome was right for 42 of 43 molecules that react on heating, and 18 of 27 that leave whole, which misses. Another 5 of its slowest cases hadn't ended. No rate was checked for a precursor of Mo, Ru or Hf, on a native oxide, or for any precursor on a layer. The SiOCH slab may not be in its lowest form. ", "definitions": "Energies are electronic ones, in eV, with no zero-point term. A binding energy, a top and a reaction energy count from the surface and the molecule apart, and are negative where they lie lower. A reaction's top is its highest saddle, or what stands in for one, and its products may lie higher still. Its barrier is that top above the whole molecule's bound state, as it's given. No barrier was searched between that state and the gas or a path's start, so the desorption barrier is taken as the binding's size. A reaction's values are those of the site where its path was followed, and its product may lie lower at another. A table of the fastest reaction's rates takes each method's own fastest at each temperature. But on a layer each reaction's way in from the gas was followed too, and gives the top where it's the harder step. A layer's loss counts from the intact layer, with any co-reactant apart. It's that of one of the better-held molecules, so a weaker one may go sooner, and the last ones later. A method that has no value for it is given r²SCAN+rVV10's in the fates. Those and the uptakes are a freshly dosed layer's, before any co-reactant. A star marks what is bound to the surface, and ·H a molecule or ligand that has taken up a hydrogen.", "rates": {"about": "Rates are by transition-state theory, from each named method's energies on r²SCAN+rVV10's structures, with a value for each temperature. The spread is the range of the methods' logarithms. rev-vdW-DF2 and optB88-vdW are close kin, so their agreement shows little. Gases are ideal, with their translation, rigid rotation, symmetry number and spin. Calculated vibrations are r²SCAN+rVV10's harmonic ones, of the whole molecule and of the surface's light atoms that it engages. A small imaginary one counts as real, and any under 50 cm⁻¹ is raised to that. Estimated vibrations come from a rule of ours, which turns a gas's rigid motions into soft vibrations and is fitted to calculated ones, so their prefactors are only typical ones. On 919 calculated states, most of them outside that fit, it misses the free energy's thermal part by 12% on average (about 13-fold in a rate at 280 °C), and by far more with bulky ligands, so it's shifted to match a like calculated state where there is one. For a bulky precursor that is bonded or reacting on an insulator's layer, that shift instead comes from fits of ours to how tightly its structure is held, made on about 4,000 calculated states. With each face left out in turn, they miss those states' thermal part by 5% on average (about threefold in a rate at 250 °C). They're less sure in the most crowded states, and at a top that is no saddle. On a conductor's layer the same fits are used, and are less sure, since they were made on insulators. They're corrected there by half of their mean miss on the clean face, for that precursor or else for others. Every site is taken to cover 0.2 nm², to match the calculated one, to ignore its neighbours and to trap each molecule that strikes it while it's empty. Desorption follows from that by detailed balance. “At once” marks a constant over kT/h, about 10¹³ s⁻¹, where this theory fails and no spread is given. A reaction's rate is how fast an unreacted site is converted for good, if that were its only reaction. A product can fall back until its by-product leaves, or until a further step uses it up, which is assumed to take a second. Only the time that a site spends unreacted is counted, so a rate can exceed that step's. A layer's group that leaves as a molecule counts as lost only once it's in the gas. An H atom that splits off an arriving molecule on a metal is assumed not to return. The rate includes the wait for a molecule, so it can't exceed the collisions, and methods that all reach that limit may still differ on the barrier. Tunnelling, other conformers and a weakly bound molecule's free gliding are left out, so the spread isn't the whole error. These are single steps on an ideal face, and not rates of growth.", "celsius": [150, 250, 350], "pressures_Pa": {"precursor": 10, "inhibitor": 100, "co-reactant": 100}}, "surfaces": {"Ru(0001)": {"is": "bare Ru(0001)", "work_function_eV": {"r²SCAN+rVV10": 5.15}}, "SiOCH": {"is": "methylated amorphous SiO₂ (a model of SiOCH), with 2.8 Si–CH₃ and 1.4 OH per nm²", "note": "This is one patch of 1.5 nm² of one glass, whose sites differ from each other and from other patches'. It has strained small rings, and hollows about 5 Å deep. Its methyls are all on top, where a real low-k film also has them inside, and often pores.", "slab's_band_edges_from_the_vacuum_eV": {"r²SCAN+rVV10": {"highest_filled": -7.73, "lowest_empty": -1.43}, "HSE06-D3(BJ)": {"highest_filled": -8.57, "lowest_empty": -1.24}}}}, "precursor_on_the_clean_surfaces": {"Ru(0001)": {"cell": "1.01 nm², 64 atoms before the gas, 3×3 k-points and 510 eV", "doubts": ["Some of these results are doubtful; see the notes after them."], "whole_molecule": {"held_by": "3 bonds between its Ru and the face's Ru and 5 bonds between its C and the face's Ru", "shortest_distances_Å": {"its Ru to the face's Ru": 2.56, "its C to the face's Ru": 2.14}, "its_most_stretched_bond": "Ru–C, by 114%", "bader_charge_of_the_bound_molecule_e": -0.38, "binding_energy_eV": {"r²SCAN+rVV10": -3.15, "rev-vdW-DF2": -2.7, "optB88-vdW": -2.62, "spread": "0.53 eV (17%)"}, "vibrations": "calculated", "desorption": {"log10_prefactor_per_second_at_250_C": 18.1, "log10_rate_constant_per_second": {"r²SCAN+rVV10": [-20.3, -13.0, -8.0], "rev-vdW-DF2": [-15.0, -8.6, -4.3], "optB88-vdW": [-14.0, -7.9, -3.7], "spread": [6.3, 5.1, 4.3]}}}, "fastest_reaction_by_r²SCAN+rVV10_at_250_C": {"equation": "Ru(EtCp)₂ → C₁₄H₁₇Ru* + H*, by C–H scission", "doubts": ["Its top is the highest structure on the lowest way through all that DFT's search calculated, and may be no true saddle.", "Some of these results are doubtful; see the notes after them."], "sort": "scission of one of its C–H bonds", "lengths_at_its_top_Å": {"C–H, parting": 1.44}, "bader_charge_of_the_gas's_atoms_at_its_end_e": -0.59, "barrier_eV": {"r²SCAN+rVV10": 0.21, "rev-vdW-DF2": 0.18, "optB88-vdW": 0.22, "spread": "0.04 eV (19%)"}, "reaction_energy_eV": {"r²SCAN+rVV10": -3.94, "rev-vdW-DF2": -3.44, "optB88-vdW": -3.31, "spread": "0.63 eV (16%)"}, "vibrations": "calculated", "log10_prefactor_per_second_at_250_C": 13.0, "notes_on_the_results": {"doubts": ["An approximate top stands in for its transition state, so its rate is rough.", "On its path the molecule comes near its periodic image, so the values include that contact."]}}, "log10_rate_of_the_fastest_reaction_per_site_per_second": {"r²SCAN+rVV10": [4.2, 4.1, 4.1], "rev-vdW-DF2": [4.2, 4.1, 4.1], "optB88-vdW": [4.2, 4.1, 4.1], "spread": [0.0, 0.0, 0.0]}, "other_reactions": [{"equation": "Ru(EtCp)₂ → Ru(EtCp)* + EtCp*", "no_result": "DFT followed it, but its top, its product or its rate was unsound, so its values are left out. As calculated it wasn't clearly faster than those that are given, though it might be."}], "notes_on_the_results": {"doubts": ["The bound molecule comes within 2.3 Å of its periodic image, so its energy includes that contact.", "The bound molecule has a bond far longer than in the gas (Ru–C, by 114%), so it's only loosely called whole. Its binding, and the barriers that count from it, are those of a molecule that has already opened or partly come apart."]}}, "SiOCH": {"cell": "1.45 nm², 109 atoms before the gas, 1×1 k-points and 540 eV", "whole_molecule": {"held_by": "no bond or hydrogen bond, going by distances", "shortest_distances_Å": {"its C to the face's H": 2.1}, "bader_charge_of_the_bound_molecule_e": 0.03, "binding_energy_eV": {"r²SCAN+rVV10": -0.84, "rev-vdW-DF2": -0.77, "optB88-vdW": -1.1, "HSE06-D3(BJ)": -0.97, "ωB97M-V": -0.9, "spread": "0.33 eV (39%)"}, "vibrations": "calculated", "desorption": {"log10_prefactor_per_second_at_250_C": 17.3, "log10_rate_constant_per_second": {"r²SCAN+rVV10": [8.6, 10.3, 11.4], "rev-vdW-DF2": [9.3, 10.9, 11.9], "optB88-vdW": [5.5, 7.8, 9.3], "HSE06-D3(BJ)": [7.0, 9.0, 10.3], "ωB97M-V": [7.8, 9.6, 10.8], "spread": [3.8, 3.1, 2.6]}}}, "fastest_reaction_by_r²SCAN+rVV10_at_250_C": {"equation": "O–H* + Ru(EtCp)₂ → O–Ru(EtCp)* + EtCpH", "doubts": ["Some of these results are doubtful; see the notes after them."], "sort": "exchange of its EtCp with the face's O–H", "lengths_at_its_top_Å": {"O–H, parting": 1.24, "H–C, forming": 1.35, "Ru–O, forming": 2.17}, "barrier_eV": {"r²SCAN+rVV10": 2.02, "rev-vdW-DF2": 1.98, "optB88-vdW": 1.91, "HSE06-D3(BJ)": 2.21, "ωB97M-V": 2.35, "spread": "0.44 eV (22%)"}, "reaction_energy_with_the_by_product_in_the_gas_eV": {"r²SCAN+rVV10": 1.98, "rev-vdW-DF2": 1.89, "optB88-vdW": 1.57, "HSE06-D3(BJ)": 1.96, "ωB97M-V": 2.02, "spread": "0.45 eV (23%)"}, "desorption_barrier_of_the_by_product_eV": {"r²SCAN+rVV10": 1.73, "rev-vdW-DF2": 1.62, "optB88-vdW": 1.71, "HSE06-D3(BJ)": 1.57, "ωB97M-V": 1.57, "spread": "0.16 eV (9%)"}, "vibrations": "calculated", "log10_prefactor_per_second_at_250_C": 12.2, "notes_on_the_results": {"doubts": ["A stretch of its way has no located saddle, and a higher one may lie there."]}}, "log10_rate_of_the_fastest_reaction_per_site_per_second": {"r²SCAN+rVV10": [-18.6, -14.5, -11.5], "rev-vdW-DF2": [-17.8, -13.6, -10.9], "optB88-vdW": [-13.9, -10.6, -8.3], "HSE06-D3(BJ)": [-18.7, -14.3, -11.4], "ωB97M-V": [-19.5, -15.1, -12.5], "spread": [5.6, 4.5, 4.2]}}}, "inhibitor_on_the_clean_surfaces": {"Ru(0001)": {"cell": "1.01 nm², 64 atoms before the gas, 3×3 k-points and 510 eV", "whole_molecule": {"held_by": "1 bond between its N and the face's Ru", "shortest_distances_Å": {"its N to the face's Ru": 2.35}, "its_most_stretched_bond": "Si–N, by 5%", "bader_charge_of_the_bound_molecule_e": 0.03, "binding_energy_eV": {"r²SCAN+rVV10": -1.45, "rev-vdW-DF2": -1.1, "optB88-vdW": -1.15, "spread": "0.35 eV (24%)"}, "vibrations": "calculated", "desorption": {"log10_prefactor_per_second_at_250_C": 18.7, "log10_rate_constant_per_second": {"r²SCAN+rVV10": [1.7, 5.0, 7.2], "rev-vdW-DF2": [5.9, 8.4, 10.0], "optB88-vdW": [5.3, 7.9, 9.6], "spread": [4.2, 3.4, 2.8]}}}, "fastest_reaction_by_r²SCAN+rVV10_at_250_C": {"equation": "SiMe₃(NMe₂) → C₅H₁₄NSi* + H*, by C–H scission", "doubts": ["Some of these results are doubtful; see the notes after them."], "sort": "scission of one of its C–H bonds", "lengths_at_its_top_Å": {"C–H, parting": 1.45}, "bader_charge_of_the_gas's_atoms_at_its_end_e": -0.6, "barrier_eV": {"r²SCAN+rVV10": 0.3, "rev-vdW-DF2": 0.34, "optB88-vdW": 0.47, "spread": "0.17 eV (57%)"}, "top_eV": {"r²SCAN+rVV10": -1.16, "rev-vdW-DF2": -0.77, "optB88-vdW": -0.69, "spread": "0.47 eV (41%)"}, "reaction_energy_eV": {"r²SCAN+rVV10": -2.25, "rev-vdW-DF2": -1.81, "optB88-vdW": -1.68, "spread": "0.57 eV (25%)"}, "vibrations": "calculated", "log10_prefactor_per_second_at_250_C": 12.0, "notes_on_the_results": {"doubts": ["Its reaction energy is that of a lower form of the product, to which no way was calculated."]}}, "log10_rate_of_the_fastest_reaction_per_site_per_second": {"r²SCAN+rVV10": [5.4, 5.3, 5.3], "rev-vdW-DF2": [5.4, 5.3, 5.1], "optB88-vdW": [5.4, 5.2, 4.7], "spread": [0.0, 0.1, 0.6]}, "other_reactions": [{"equation": "SiMe₃(NMe₂) → SiMe₃* + NMe₂*", "doubts": ["Some of these results are doubtful; see the notes after them."], "r²SCAN+rVV10": {"reaction_energy_eV": -2.14}, "notes_on_the_results": {"doubts": ["No path was found.", "On its path the molecule comes near its periodic image, so the values include that contact.", "Its reaction energy is that of a lower form of the product, to which no way was calculated."]}}]}, "SiOCH": {"cell": "1.45 nm², 109 atoms before the gas, 1×1 k-points and 540 eV", "whole_molecule": {"held_by": "1 hydrogen bond between its N and the face's H", "shortest_distances_Å": {"its N to the face's H": 1.68}, "bader_charge_of_the_bound_molecule_e": 0.08, "binding_energy_eV": {"r²SCAN+rVV10": -0.84, "rev-vdW-DF2": -0.79, "optB88-vdW": -0.98, "HSE06-D3(BJ)": -0.88, "ωB97M-V": -0.82, "spread": "0.19 eV (23%)"}, "vibrations": "calculated", "desorption": {"log10_prefactor_per_second_at_250_C": 18.2, "log10_rate_constant_per_second": {"r²SCAN+rVV10": [9.3, 11.0, 12.2], "rev-vdW-DF2": [9.9, 11.5, 12.6], "optB88-vdW": [7.6, 9.7, 11.0], "HSE06-D3(BJ)": [8.8, 10.6, 11.8], "ωB97M-V": [9.5, 11.2, 12.3], "spread": [2.3, 1.8, 1.6]}}}, "fastest_reaction_by_r²SCAN+rVV10_at_250_C": {"equation": "O–H* + SiMe₃(NMe₂) → O–SiMe₃* + HNMe₂", "sort": "exchange of its NMe₂ with the face's O–H", "lengths_at_its_top_Å": {"O–H, parting": 1.65, "H–N, forming": 1.05, "Si–O, forming": 2.31}, "barrier_eV": {"r²SCAN+rVV10": 0.56, "rev-vdW-DF2": 0.52, "optB88-vdW": 0.49, "HSE06-D3(BJ)": 0.58, "ωB97M-V": 0.5, "spread": "0.09 eV (16%)"}, "top_eV": {"r²SCAN+rVV10": -0.28, "rev-vdW-DF2": -0.27, "optB88-vdW": -0.49, "HSE06-D3(BJ)": -0.3, "ωB97M-V": -0.32, "spread": "0.22 eV (79%)"}, "reaction_energy_with_the_by_product_in_the_gas_eV": {"r²SCAN+rVV10": -1.0, "rev-vdW-DF2": -0.93, "optB88-vdW": -1.06, "HSE06-D3(BJ)": -1.07, "ωB97M-V": -1.02, "spread": "0.14 eV (14%)"}, "desorption_barrier_of_the_by_product_eV": {"r²SCAN+rVV10": 0.41, "rev-vdW-DF2": 0.4, "optB88-vdW": 0.57, "HSE06-D3(BJ)": 0.46, "ωB97M-V": 0.45, "spread": "0.17 eV (41%)"}, "vibrations": "calculated", "log10_prefactor_per_second_at_250_C": 11.9}, "log10_rate_of_the_fastest_reaction_per_site_per_second": {"r²SCAN+rVV10": [0.6, 0.3, 0.0], "rev-vdW-DF2": [0.5, 0.2, 0.0], "optB88-vdW": [3.0, 2.2, 1.7], "HSE06-D3(BJ)": [0.8, 0.4, 0.2], "ωB97M-V": [1.1, 0.6, 0.4], "spread": [2.5, 2.0, 1.7]}}}, "inhibitor_layers": {"Ru(0001)": {"form": "a layer of SiC₅H₁₄N from SiMe₃(NMe₂), held by C–Ru and N–Ru bonds (SiMe₃(NMe₂) → SiC₅H₁₄N* + ½ H₂)", "molecules_in_the_cell": 3, "molecules_per_nm2": 1.9, "height_Å": 5.4, "bonds_to_the_face": {"C–Ru": {"for_each_molecule": 3.0, "mean_Å": 2.33}, "N–Ru": {"for_each_molecule": 1.0, "mean_Å": 2.34}}, "share_of_the_face_hidden_from_above": 0.8, "widest_opening_from_above_Å": 1.8, "widest_opening_with_one_missing_Å": 7.6, "energy_of_adding_the_first_eV": {"r²SCAN+rVV10": -1.65, "rev-vdW-DF2": -1.35, "optB88-vdW": -1.29, "spread": "0.36 eV (22%)"}, "loss_by_heat": {"equation": "C₅H₁₄NSi* → CH₂* + C₄H₁₂NSi*", "doubts": ["Only the scission of one of each molecule's Si–C bonds was searched. Its other bonds may part far sooner.", "Some of these results are doubtful; see the notes after them."], "top_eV": {"r²SCAN+rVV10": 0.25, "rev-vdW-DF2": 0.23, "optB88-vdW": 0.3, "spread": "0.07 eV (28%)"}, "reaction_energy_eV": {"r²SCAN+rVV10": -0.73, "rev-vdW-DF2": -0.68, "optB88-vdW": -0.59, "spread": "0.14 eV (19%)"}, "vibrations": "calculated and estimated", "log10_rate_of_crossing_its_top_per_molecule_per_second": {"r²SCAN+rVV10": [10.1, 10.6, 11.0], "rev-vdW-DF2": [10.3, 10.8, 11.1], "optB88-vdW": [9.4, 10.1, 10.5], "spread": [0.9, 0.7, 0.6]}, "notes_on_the_results": {"doubts": ["By r²SCAN+rVV10 at 250 °C its product mostly falls back, so its rate of crossing is an upper limit on its decomposing by this path.", "Another proposed path, which might be lower, came to nothing in DFT.", "In C₅H₁₄NSi* → CH₂* + C₄H₁₂NSi* nothing was followed to the gas. Its products were reached by no joined path, and may still lie far above their lowest places. So the molecule may decompose nearly as fast as it crosses that top.", "Its reaction energy is that of a lower form of the product, to which no way was calculated."]}}, "loss_by_H₂": {"equation": "C₅H₁₄NSi* + H₂ → SiMe₃(NMe₂) + H*", "doubts": ["Some of these results are doubtful; see the notes after them."], "top_eV": {"r²SCAN+rVV10": -0.13, "rev-vdW-DF2": 0.01, "optB88-vdW": 0.06, "spread": "0.19 eV (146%)"}, "reaction_energy_with_the_by_product_in_the_gas_eV": {"r²SCAN+rVV10": 0.61, "rev-vdW-DF2": 0.45, "optB88-vdW": 0.54, "spread": "0.16 eV (26%)"}, "vibrations": "calculated", "log10_rate_per_molecule_per_second": {"r²SCAN+rVV10": [-1.6, 2.5, 4.5], "rev-vdW-DF2": [1.6, 3.6, 3.9], "optB88-vdW": [2.0, 3.4, 3.5], "spread": [3.6, 1.1, 1.0]}, "notes_on_the_results": {"doubts": ["Its path passes through a minimum at -1.14 eV in r²SCAN+rVV10, and its rate includes the wait there, with another state's vibrations standing in for that minimum's.", "This is of H₂'s binding. The face has rearranged under the bound molecule, in that 2 of its Ru–C and 1 of its Ru–H bonds parted. The binding includes that, and no barrier to it was searched for.", "This is of H₂'s binding. The bound molecule has a bond far longer than in the gas (H–H, by 31%), so it's only loosely called whole.", "The layer is crowded, in that its weakest molecule gains 0.4 eV less than a lone one in r²SCAN+rVV10. Any one molecule's loss can relieve that, so a fast loss may only thin the layer."]}}}, "SiOCH": {"form": "a layer of SiC₃H₉ from SiMe₃(NMe₂), held by Si–O bonds, in place of some of the face's H (SiMe₃(NMe₂) + H* → SiC₃H₉* + C₂H₇N)", "doubts": ["Some of these results are doubtful; see the notes after them."], "molecules_in_the_cell": 1, "molecules_per_nm2": 0.7, "height_Å": 3.1, "bonds_to_the_face": {"Si–O": {"for_each_molecule": 1.0, "mean_Å": 1.65}}, "share_of_the_face_hidden_from_above": 0.2, "widest_opening_from_above_Å": 10.4, "face's_protons_left_in_the_cell": {"O–H": 1}, "energy_of_adding_the_first_eV": {"r²SCAN+rVV10": -1.0, "rev-vdW-DF2": -0.94, "optB88-vdW": -1.09, "HSE06-D3(BJ)": -1.1, "ωB97M-V": -1.03, "spread": "0.16 eV (16%)"}, "loss_by_H₂": {"equation": "C₃H₉Si* + H₂ → C₃H₁₀Si + H*", "top_eV": {"r²SCAN+rVV10": 2.55, "rev-vdW-DF2": 2.48, "optB88-vdW": 2.53, "HSE06-D3(BJ)": 2.57, "ωB97M-V": 2.67, "spread": "0.19 eV (7%)"}, "reaction_energy_with_the_by_product_in_the_gas_eV": {"r²SCAN+rVV10": 1.37, "rev-vdW-DF2": 1.31, "optB88-vdW": 1.5, "HSE06-D3(BJ)": 1.38, "ωB97M-V": 1.38, "spread": "0.19 eV (14%)"}, "vibrations": "calculated", "log10_rate_per_molecule_per_second": {"r²SCAN+rVV10": [-27.3, -21.4, -17.4], "rev-vdW-DF2": [-26.5, -20.7, -16.8], "optB88-vdW": [-27.1, -21.2, -17.2], "HSE06-D3(BJ)": [-27.5, -21.5, -17.5], "ωB97M-V": [-28.8, -22.6, -18.4], "spread": [2.3, 1.9, 1.6]}}, "notes_on_the_results": {"doubts": ["The layer that we call full hides 20% of the face, not counting the face's own groups, and has an opening 10.4 Å wide. One more molecule can be added, and only our criterion on its energy stops the layer there."]}}}, "precursor_on_a_full_layer": {"Ru(0001)": {"note": "These take the layer as given, though r²SCAN+rVV10 doesn't show it to stay at 150 or 250 or 350 °C.", "cell": "1.57 nm², with 163 atoms in the slab and its layer, 2×2 k-points and a cutoff of 510 eV", "not_searched": ["The clean face's reaction Ru(EtCp)₂ → Ru(EtCp)* + EtCp* wasn't searched here."], "whole_molecule": {"held_by": "no bond or hydrogen bond, going by distances", "shortest_distances_Å": {"its H to an inhibitor's H": 2.06}, "height_of_its_Ru_above_the_undisturbed_layer's_highest_heavy_atom_Å": 2.9, "bader_charge_of_the_bound_molecule_e": -0.01, "binding_energy_eV": {"r²SCAN+rVV10": -0.63, "rev-vdW-DF2": -0.56, "optB88-vdW": -0.82, "spread": "0.26 eV (41%)"}, "vibrations": "estimated", "desorption": {"log10_rate_constant_per_second": {"r²SCAN+rVV10": [12.0, "at once", "at once"], "rev-vdW-DF2": [12.8, "at once", "at once"], "optB88-vdW": [9.8, 11.4, 12.5], "spread": [3.0, null, null]}}}, "fastest_reaction_by_r²SCAN+rVV10_at_250_C": {"equation": "Ru(EtCp)₂ → C₁₄H₁₇Ru* + H*, by C–H scission", "doubts": ["Some of these results are doubtful; see the notes after them."], "sort": "scission of one of its C–H bonds", "lengths_at_its_top_Å": {"C–H, parting": 1.51}, "barrier_eV": {"r²SCAN+rVV10": 0.75, "rev-vdW-DF2": 0.95, "optB88-vdW": 0.91, "spread": "0.20 eV (27%)"}, "reaction_energy_eV": {"r²SCAN+rVV10": -0.47, "rev-vdW-DF2": -0.14, "optB88-vdW": -0.47, "spread": "0.33 eV (70%)"}, "vibrations": "estimated", "log10_prefactor_per_second_at_250_C": 12.6, "notes_on_the_results": {"doubts": ["By r²SCAN+rVV10 at 250 °C its H could return within a second, so its rate holds only if that H is carried off.", "The search moved inhibitors by up to 2.6 Å across the face, and the energies include that. No barrier to those moves was calculated, so the layer may block more than this shows."]}}, "log10_rate_of_the_fastest_reaction_per_site_per_second": {"r²SCAN+rVV10": [-1.5, -1.6, -1.6], "rev-vdW-DF2": [-4.8, -4.3, -3.8], "optB88-vdW": [-1.3, -1.4, -1.4], "spread": [3.5, 2.9, 2.4]}}, "SiOCH": {"cell": "1.45 nm², with 121 atoms in the slab and its layer, 1×1 k-points and a cutoff of 540 eV", "whole_molecule": {"held_by": "no bond or hydrogen bond, going by distances", "shortest_distances_Å": {"its C to the face's H": 2.61}, "height_of_its_Ru_above_the_undisturbed_layer's_highest_heavy_atom_Å": 0.3, "bader_charge_of_the_bound_molecule_e": 0.01, "binding_energy_eV": {"r²SCAN+rVV10": -0.72, "rev-vdW-DF2": -0.67, "optB88-vdW": -0.98, "HSE06-D3(BJ)": -0.82, "ωB97M-V": -0.82, "spread": "0.31 eV (43%)"}, "vibrations": "estimated", "desorption": {"log10_prefactor_per_second_at_250_C": 18.2, "log10_rate_constant_per_second": {"r²SCAN+rVV10": [10.9, 12.4, "at once"], "rev-vdW-DF2": [11.6, 12.9, "at once"], "optB88-vdW": [7.9, 9.9, 11.2], "HSE06-D3(BJ)": [9.7, 11.4, 12.5], "ωB97M-V": [9.7, 11.4, 12.5], "spread": [3.7, 3.0, null]}}}, "fastest_reaction_by_r²SCAN+rVV10_at_250_C": {"equation": "O–H* + Ru(EtCp)₂ → O–Ru(EtCp)* + EtCpH", "sort": "exchange of its EtCp with the face's O–H", "lengths_at_its_top_Å": {"O–H, parting": 1.26, "H–C, forming": 1.35, "Ru–O, forming": 2.14}, "barrier_eV": {"r²SCAN+rVV10": 2.51, "rev-vdW-DF2": 2.48, "optB88-vdW": 2.36, "HSE06-D3(BJ)": 2.73, "ωB97M-V": 2.84, "spread": "0.48 eV (19%)"}, "reaction_energy_with_the_by_product_in_the_gas_eV": {"r²SCAN+rVV10": 2.46, "rev-vdW-DF2": 2.47, "optB88-vdW": 2.09, "HSE06-D3(BJ)": 2.47, "ωB97M-V": 2.47, "spread": "0.38 eV (15%)"}, "desorption_barrier_of_the_by_product_eV": {"r²SCAN+rVV10": 1.43, "rev-vdW-DF2": 1.43, "optB88-vdW": 1.5, "HSE06-D3(BJ)": 1.28, "ωB97M-V": 1.28, "spread": "0.22 eV (15%)"}, "vibrations": "estimated", "log10_prefactor_per_second_at_250_C": 12.8}, "log10_rate_of_the_fastest_reaction_per_site_per_second": {"r²SCAN+rVV10": [-24.7, -19.2, -15.8], "rev-vdW-DF2": [-24.7, -19.3, -16.0], "optB88-vdW": [-20.2, -15.6, -12.7], "HSE06-D3(BJ)": [-24.8, -19.7, -16.6], "ωB97M-V": [-25.2, -20.5, -17.4], "spread": [5.0, 4.9, 4.7]}}}, "precursor_on_a_layer_with_one_molecule_missing": {"Ru(0001)": {"note": "These take the layer as given, though r²SCAN+rVV10 doesn't show it to stay at 150 or 250 or 350 °C.", "cell": "1.57 nm², with 142 atoms in the slab and its layer, 2×2 k-points and a cutoff of 510 eV", "not_searched": ["No further reaction was searched, since in the learned potential the precursor reacts freely with the face itself."], "whole_molecule": {"held_by": "bonding of its Ru to the face's Ru, bonding of its H to the face's Ru and bonding of its C to the face's Ru", "shortest_distances_Å": {"its H to the face's Ru": 1.79, "its Ru to the face's Ru": 2.47}, "height_of_its_Ru_above_the_undisturbed_layer's_highest_heavy_atom_Å": -2.6, "bader_charge_of_the_bound_molecule_e": -0.33, "binding_energy_eV": {"r²SCAN+rVV10": -0.91, "rev-vdW-DF2": -0.58, "optB88-vdW": -0.83, "spread": "0.33 eV (36%)"}, "vibrations": "estimated", "desorption": {"log10_prefactor_per_second_at_250_C": 18.0, "log10_rate_constant_per_second": {"r²SCAN+rVV10": [6.7, 8.9, 10.3], "rev-vdW-DF2": [10.6, 12.0, 13.0], "optB88-vdW": [7.6, 9.6, 10.9], "spread": [3.9, 3.1, 2.7]}}}, "fastest_reaction_by_r²SCAN+rVV10_at_250_C": {"equation": "Ru(EtCp)₂ → C₁₄H₁₇Ru* + H*, by C–H scission", "doubts": ["Some of these results are doubtful; see the notes after them."], "sort": "scission of one of its C–H bonds", "lengths_at_its_top_Å": {"C–H, parting": 1.4}, "barrier_eV": "Its top lies below the bound state that is given.", "top_eV": {"r²SCAN+rVV10": -1.06, "rev-vdW-DF2": -0.71, "optB88-vdW": -0.91, "spread": "0.35 eV (33%)"}, "reaction_energy_eV": {"r²SCAN+rVV10": -1.36, "rev-vdW-DF2": -0.99, "optB88-vdW": -1.31, "spread": "0.37 eV (27%)"}, "vibrations": "estimated", "notes_on_the_results": {"doubts": ["By r²SCAN+rVV10 at 250 °C its H could return within a second, so its rate holds only if that H is carried off.", "Its saddle wasn't followed down to the reactants and the products."]}}, "log10_rate_of_the_fastest_reaction_per_site_per_second": {"r²SCAN+rVV10": [4.2, 4.1, 4.1], "rev-vdW-DF2": [4.2, 4.1, 4.1], "optB88-vdW": [4.2, 4.1, 4.1], "spread": [0.0, 0.0, 0.0]}}, "SiOCH": "The cell holds one molecule, so this is the clean surface."}, "comparison": {"about": "These are calculated steps on ideal slabs, and no forecast of whether or where a film grows, even where the methods agree. A rule that we built on such steps called 22 of 50 published cases of selective deposition rightly (44%), where always saying “no selectivity” gets 25. What follows comes from the same states as the rates above. The precursor's uptake is how often an empty site gains it for at least a second. Where the bound molecule stays that long, every collision is assumed to count, less any that a calculated saddle before that state turns back. Otherwise it's the collisions times the chance of its likeliest reaction that leaves its central atom there. It has a range where a product can fall back or carry that atom off, or where the whole molecule, if it ignored its neighbours, would fill most sites but leaves within a second, as the further step that uses that state up takes a second or no time. Where r²SCAN+rVV10 has a by-product leave within that second, its calculated exit is the further step, and gives no range. By our own criterion the inhibitor stays where a lone molecule takes the layer's form within 100 s at 100 Pa, and then can't return to the gas within a second. A form that loses an H to a metal, or an acidic one to a bare metallic nitride's N or a metal's adsorbed O (whose hop to the metal is assumed), stays instead unless it's over 0.2 eV uphill in free energy, with that H adsorbed or gone as H₂ at 0.1 Pa, and always where we lack the H's energy. The layer is then taken to be complete, unless heat removes one of its molecules, or takes one over the top of a scission on a metal (other than a β hydrogen's), within a second, which may only thin it, and the precursor then has no rate. Nor has it where a form that wouldn't last crosses such a top, or loses one of two fragments other than H, sooner than it returns to the gas. Otherwise, where no form stays the surface is taken to be clean, though a few molecules may still break there, and where only another form does, whose layer wasn't calculated, the precursor has no rate. A layer is full by our own cut-off on what a further molecule gains, and a missing molecule's site is as it was before the inhibitor came. Further bonds, cross-links and reactions of a molecule's leftover ligands are left out, and only a few sorts of loss were searched. A form that has given off a by-product is assumed not to return, though on a hydroxylated oxide it might, by taking a neighbouring OH's proton.", "the_inhibitor's_fate": {"Ru(0001)": {"note": "These leave out a possible way of decomposing, which wasn't searched.", "r²SCAN+rVV10": ["thins or decomposes", "thins or decomposes", "thins or decomposes"], "rev-vdW-DF2": ["thins or decomposes", "thins or decomposes", "thins or decomposes"], "optB88-vdW": ["thins or decomposes", "thins or decomposes", "thins or decomposes"]}, "SiOCH": {"note": "These leave out its decomposition, which has no calculated rate.", "r²SCAN+rVV10": ["stays", "stays", "stays"], "rev-vdW-DF2": ["stays", "stays", "stays"], "optB88-vdW": ["stays", "stays", "stays"], "HSE06-D3(BJ)": ["stays", "stays", "stays"], "ωB97M-V": ["stays", "stays", "stays"]}}, "log10_of_the_precursor's_uptake_on_Ru(0001)_over_that_on_SiOCH": {"without the inhibitor": {"r²SCAN+rVV10": ["18.8 to 22.8", 18.6, 15.6], "rev-vdW-DF2": ["19.1 to 22.0", 17.8, 15.0], "optB88-vdW": ["14.4 to 18.1", 14.7, 12.4], "spread": [4.7, 3.9, 3.2]}}, "at_250_C": {"the inhibitor": "By r²SCAN+rVV10, on Ru(0001) the inhibitor thins or decomposes, and on SiOCH it stays. On Ru(0001) heat breaks up a better-held molecule of the layer in very roughly 10^-11 s (C₅H₁₄NSi* → CH₂* + C₄H₁₂NSi*, -0.7 eV), though its fragments may rejoin. What that leaves can differ from the calculated gap. On Ru(0001) H₂ removes a better-held molecule of the layer in about 10^-3 s (C₅H₁₄NSi* + H₂ → SiMe₃(NMe₂) + H*, +0.6 eV), which may only thin it, as it's crowded. What that leaves can differ from the calculated gap. On SiOCH one more molecule would still lower the free energy, by about 0.4 eV, so a real layer may be denser, and may block better. On SiOCH the layer that we call full hides only 20% of the face, not counting any groups of the face's own. On SiOCH no rate is given for the layer's loss by heat.", "without the inhibitor": "By r²SCAN+rVV10, on Ru(0001) the precursor binds by 3.2 eV and stays, and is assumed to be taken up at every collision, which is an upper limit, as any barrier on its way in is left out. On Ru(0001) its bound state already has a bond far longer than in the gas, and so is partly reacted. On SiOCH the precursor is taken up by reacting (O–H* + Ru(EtCp)₂ → O–Ru(EtCp)* + EtCpH), at under 10^-10 s⁻¹. On SiOCH part of that reaction's way has no calculated top, so the rate may be too high. Its calculated uptake is at least tenfold faster on Ru(0001) by all 3 methods."}}, "run_times": {"about": "Measured hours of all the calculations that this pair draws on, most of which other records share. A card is a GPU.", "programs": ["dft", "dft", "PET-MAD-S 1.6.0", "simple-dftd3 1.7"], "r²SCAN+rVV10": {"core_hours": 2055.93, "card_hours": 0.3}, "rev-vdW-DF2": {"core_hours": 172.11}, "optB88-vdW": {"core_hours": 167.57}, "HSE06-D3(BJ)": {"core_hours": 0.42, "card_hours": 0.15}, "ωB97M-V": {"core_hours": 1.03, "card_hours": 0.32}, "searches, and other runs": {"core_hours": 599.02, "card_hours": 0.17}}}